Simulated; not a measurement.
{"formula": "MgRhPdSb", "space_group": "F-43m", "property": "relaxed structure and formation energy", "method": {"name": "r²SCAN", "program": "dft", "known_error": "On compounds other than oxides and halides in our tests, it missed measured formation enthalpies by 0.06 eV per atom and volumes by 1.6% on average. Its competing phases and elements may have used any of our builds. Put on one zero, their energies agreed within 0.13 meV per atom in nine of ten, but about one magnetic run in fifty ended in another state."}, "notes": ["A learned potential took the relaxation's first steps, and DFT finished it. No distortion of lower symmetry was looked for, except any that an order of spins or orbitals brings, so the crystal may be unstable against one.", "The values with spin–orbit coupling rest on a further run, with no atom moved. All the others leave it out.", "The hull is built from a list of measured and predicted phases of these elements, in the same method. Most of those were relaxed by a learned potential and then loosely by DFT, which in a few left the potential's cell as it was.", "In our tests the cohesive energies of 22 transition metals missed by 0.4 eV per atom on average, and a compound carries its elements' errors in proportion.", "The states at the Fermi level are averaged over about 0.1 eV.", "Our list of phases has no other structure of this formula, so none was compared."], "values": {"formation_energy_eV_per_atom": -0.522, "energy_above_hull_meV_per_atom": 109, "cohesive_energy_eV_per_atom": 3.97, "band_gap_eV": 0.0, "states_at_fermi_level_per_eV_per_atom": 0.6, "unenhanced_sommerfeld_coefficient_mJ_per_K2_per_mol_of_atoms": 1.42, "density_g_per_cm3": 9.03, "volume_Å3_per_atom": 16.34, "magnetic_order": "none", "formation_energy_with_spin_orbit_eV_per_atom": -0.514, "band_gap_with_spin_orbit_eV": 0.0, "states_at_fermi_level_with_spin_orbit_per_eV_per_atom": 0.61, "dimensions_of_bonding": 3, "is_polar": false, "nearest_neighbours_Å": {"Mg–Pd": 2.77, "Mg–Rh": 2.77, "Rh–Sb": 2.77}, "neighbours": {"Mg": "4 Rh at 2.77 Å, 4 Pd at 2.77 Å and 6 Sb at 3.20 Å", "Rh": "4 Mg at 2.77 Å, 4 Sb at 2.77 Å and 6 Pd at 3.20 Å", "Pd": "4 Mg at 2.77 Å, 4 Sb at 2.77 Å and 6 Rh at 3.20 Å", "Sb": "4 Rh at 2.77 Å, 4 Pd at 2.77 Å and 6 Mg at 3.20 Å"}, "lowest_mixture_of_other_formulas": [{"formula": "Mg2Rh3Sb2", "space_group": "R3m", "share_of_atoms": 0.477, "formation_energy_eV_per_atom": -0.64, "structure_is_by_analogy": true}, {"formula": "Mg2Pd5Sb", "space_group": "Pbam", "share_of_atoms": 0.364, "formation_energy_eV_per_atom": -0.639, "structure_is_from": "Alexandria"}, {"formula": "RhSb", "space_group": "Pnma", "share_of_atoms": 0.091, "formation_energy_eV_per_atom": -0.524, "structure_is_from": "the Materials Project"}, {"formula": "MgPdSb", "space_group": "F-43m", "share_of_atoms": 0.068, "formation_energy_eV_per_atom": -0.668, "structure_is_from": "the Materials Project"}], "energy_above_that_mixture_meV_per_atom": 109}, "structure": {"cell": {"a": 6.395}, "sites": [["Mg", "4a", 0, 0, 0], ["Rh", "4c", 0.25, 0.25, 0.25], ["Pd", "4d", 0.75, 0.75, 0.75], ["Sb", "4b", 0.5, 0.5, 0.5]], "relaxed_in": "r²SCAN", "before_relaxation": {"source": "a calculated one from the Alexandria database", "space_group": "F-43m", "cell": {"a": 6.456}, "sites": [["Mg", "4a", 0, 0, 0], ["Rh", "4c", 0.25, 0.25, 0.25], ["Pd", "4d", 0.75, 0.75, 0.75], ["Sb", "4b", 0.5, 0.5, 0.5]]}}, "notes_on_the_results": {"notes": ["The formation energy is relative to hcp Mg, fcc Rh, fcc Pd (ferromagnetic in r²SCAN, unlike the real metal; the moments lower that metal by about 10 meV per Pd atom) and rhombohedral Sb.", "No lower state came from starting with parallel or opposed spins."]}, "run_times": {"relaxation_and_ground_state": ["The learned potential PET-MAD, first guess at the structure, which DFT may not use (4 atoms): 13 s on 4 vCPUs (Intel Xeon).", "r²SCAN single point, 7 runs: from 5 s (4 atoms, 5×5×5 k-mesh, spin-polarised) to 14 s (8 atoms, 256 k-points, spin-polarised, light settings) on 4 vCPUs (AMD EPYC), summing to 58 s.", "r²SCAN relaxation, 2 runs (4 atoms, 4 steps): 8 s (8×8×8 k-mesh) and 14 s (15×15×15 k-mesh) on 4 vCPUs (AMD EPYC).", "r²SCAN single point with band energies (4 atoms, 9×9×9 k-mesh, bands at 132 k-points): 9 s on 4 vCPUs (AMD EPYC).", "r²SCAN single point with density of states (4 atoms, 13×13×13 k-mesh): 9 s on 4 vCPUs (AMD EPYC).", "r²SCAN+SOC single point with density of states (4 atoms, 13×13×13 k-mesh): 10 s on 16 vCPUs (AMD EPYC).", "Together these used 10 vCPU-minutes."]}}